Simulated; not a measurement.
{"material": "amorphous SiO₂/largely crystalline HfO₂ with an oxide layer of 50% Mg and 50% Zr", "family": "dipole layers between amorphous silica and largely crystalline hafnia", "design": {"dopant": "Zr", "codopant": "Mg", "share": 50}, "added_cations_1e14_per_cm2": {"Mg": 3.63, "Zr": 3.63}, "method": "Learned potentials made this structure. NEP89 quenched the two films, and PET-MAD relaxed them, and then, with every mass set to 25 u, melted the middle of the stack at 5000 K, held it at 3200 K for 4.5 ps, cooled it to 1400 K in 9 ps and then to 100 K, and relaxed it. r²SCAN at 500 eV (PAW, Γ point, dipole correction) then relaxed it for up to 12 steps, towards 0.12 eV/Å. Atoms tagged 0 stayed where the potentials put them, and those tagged 2 moved as one body. The undoped stacks' and crystalline oxides' values were calculated beforehand in the DFT code, with the same PAW files. A threshold shift is the vacuum step of a blank, which is the same stack with a layer of HfO₂, less this stack's.", "check_against_measurements": "This method missed its check: for six elements, differences between mean shifts were 0.32 V off, where 0.25 was allowed and predicting no change gives 0.44. That supports a large change's direction, and not its size. The other quantities are unchecked. No measured shift was compared for Zr.", "limits": "There is no silicon channel, gate metal or fixed charge, and the layer was put at the interface by hand. The potentials have no explicit long-range electrostatics. PET-MAD's energies favour large dipoles more than r²SCAN's do, so it probably exaggerates differences between layers. The slab's free faces can set its gap. The melt's height is fixed by an assumed volume for each oxide, which the added thickness mostly repeats.", "note": "This is one small glass. Its step scatters from glass to glass by 0.6 to 1.2 V, depending on the layer, so only the mean of many is a prediction. A state's shares are as the DFT code divides it among the atoms, and another division would give other shares.", "zero_of_the_shifts": "The blank only adds HfO₂ to HfO₂, which should shift nothing, yet its vacuum step lies 0.26 ± 0.05 V from that of the stack with no layer, for an unknown cause. So the zero of these shifts is unsure by about that much, and those from the blank were mostly more negative than the measured ones. This layer's mean shift is negative from the blank and positive from the stack with no layer, so the calculation doesn't show which way it moves a threshold.", "threshold_shift_of_all_cells_V": {"mean": -0.186, "standard_error": 0.068, "cells": 127, "mean_from_the_stack_with_no_layer": 0.075}, "r2SCAN": {"vacuum_step_hafnia_less_silica_eV": -1.974, "slab_gap_eV": 3.99, "highest_filled_state_shares": {"Si": 0.04, "O": 0.94, "Hf": 0.0, "Zr": 0.0, "Mg": 0.01}, "lowest_empty_state_shares": {"Si": 0.01, "O": 0.36, "Hf": 0.23, "Zr": 0.4, "Mg": 0.01}, "threshold_shift_V": 0.57, "largest_force_left_eV_per_angstrom": 0.226, "dopants": {"Mg": {"effective_coordination_number": 4.58, "oxygen_bond_angstrom": 2.038, "share_of_its_oxygens_on_Si": 0.12, "share_of_its_oxygens_on_Hf": 0.69}, "Zr": {"effective_coordination_number": 5.05, "oxygen_bond_angstrom": 2.073, "share_of_its_oxygens_on_Si": 0.32, "share_of_its_oxygens_on_Hf": 0.53}}, "Si_O_Si_bridges": 44, "oxygens_on_one_Si": 8, "O_O_bonds": 0}, "structure_from_the_learned_potentials": {"cell_angstrom": [10.5, 10.5, 28.0], "elements": "Si O Si O O Si Si O Si O O O O Si O Si O O O O Si O Si O O Si Si Si O O O O Si O O Si O O O Si O O O Si O Si O O O O O O O Si Si O O O O O O O Si Si Si O Si O O Si O O O Hf O O O Hf Hf O Hf O O O O O O O O O O Hf O O O Hf O O O Hf O O O O O Hf O O O Hf O Hf O Hf Hf O Hf O O O O O Hf Hf O Hf Hf O O O Hf O Hf Hf O O Hf O O O Hf O Hf Hf O O Zr Mg O O O Zr O O Zr Mg O Mg O O Zr O O Mg", "tags": "00001100011011111111101000011110101011010100110101001100111000000000110012211121221212212221111111212211222122122122121112221111221221122122211111111111111111111111", "positions_angstrom": [[4.75, 7.036, 8.376], [2.42, 5.132, 5.63], [0.911, 1.338, 5.895], [9.968, 1.146, 5.126], [8.181, 0.811, 11.746], [7.238, 5.586, 9.029], [4.015, 5.354, 6.008], [6.361, 6.863, 8.586], [9.177, 10.267, 5.559], [10.038, 7.497, 9.233], [5.533, 1.022, 11.607], [8.077, 5.046, 7.728], [9.662, 0.562, 15.259], [4.184, 0.777, 10.732], [6.185, 4.632, 9.806], [10.126, 8.01, 12.691], [2.592, 4.337, 10.24], [0.112, 4.899, 9.72], [4.516, 0.825, 9.138], [1.854, 8.819, 9.465], [1.616, 4.839, 9.069], [4.184, 5.686, 7.616], [3.043, 8.418, 10.521], [8.884, 2.545, 7.84], [4.571, 6.675, 5.219], [6.017, 2.934, 5.982], [1.333, 4.062, 6.223], [6.961, 1.643, 11.13], [2.604, 7.592, 11.815], [10.385, 6.736, 11.693], [3.617, 9.822, 11.066], [9.097, 10.41, 7.199], [1.914, 4.354, 14.282], [2.568, 8.235, 5.239], [3.107, 1.914, 11.121], [8.727, 3.839, 6.867], [9.657, 9.23, 11.708], [7.007, 1.374, 9.506], [7.56, 3.459, 5.778], [9.845, 6.247, 10.256], [10.188, 4.301, 6.23], [7.104, 3.165, 11.668], [1.618, 2.688, 5.389], [0.97, 7.788, 8.591], [1.835, 6.391, 8.636], [9.667, 0.333, 11.304], [4.386, 8.223, 7.315], [0.213, 1.066, 12.316], [6.209, 0.022, 7.234], [9.836, 0.682, 9.679], [0.701, 8.116, 7.057], [10.209, 9.089, 5.038], [4.192, 9.468, 17.063], [3.168, 3.496, 11.489], [6.171, 10.5, 5.604], [0.667, 1.459, 7.494], [8.279, 5.956, 10.21], [2.316, 3.66, 12.863], [4.173, 7.503, 9.796], [5.818, 1.536, 5.143], [7.659, 10.104, 5.029], [1.819, 3.884, 7.745], [4.148, 8.184, 5.693], [5.887, 1.155, 8.344], [1.2, 8.951, 5.753], [4.926, 4.071, 5.59], [9.696, 1.158, 8.085], [5.078, 9.391, 5.103], [4.323, 6.238, 14.082], [6.148, 4.502, 11.458], [1.77, 10.483, 5.764], [5.759, 2.565, 7.553], [4.223, 7.777, 19.065], [4.309, 2.485, 22.547], [0.309, 9.489, 20.959], [6.708, 4.199, 19.267], [2.026, 7.898, 15.696], [5.497, 9.534, 18.813], [6.975, 7.735, 21.444], [4.585, 8.815, 13.87], [4.312, 5.984, 22.546], [3.166, 0.736, 22.969], [9.777, 8.443, 16.457], [5.608, 7.734, 22.916], [3.025, 4.172, 15.454], [0.311, 5.987, 20.958], [5.56, 9.488, 20.96], [9.237, 5.878, 16.842], [0.356, 4.235, 22.913], [8.085, 2.485, 21.155], [8.088, 5.986, 21.153], [2.741, 4.189, 17.49], [6.743, 7.768, 19.252], [6.613, 0.706, 19.383], [4.195, 4.228, 18.909], [5.312, 6.02, 18.932], [4.14, 2.355, 17.084], [1.385, 0.775, 19.297], [8.416, 4.236, 22.966], [0.082, 5.909, 18.829], [5.557, 2.487, 20.96], [3.167, 7.736, 22.968], [1.554, 2.5, 17.424], [1.471, 7.679, 19.267], [0.306, 2.484, 20.956], [9.561, 2.484, 22.543], [3.165, 4.236, 22.971], [1.553, 9.557, 17.505], [5.607, 4.234, 22.916], [9.564, 9.485, 22.547], [4.118, 0.679, 19.005], [9.56, 5.984, 22.544], [0.359, 0.737, 22.916], [7.884, 4.15, 17.509], [1.724, 4.236, 21.443], [2.837, 9.486, 21.156], [2.747, 0.781, 17.484], [5.56, 5.985, 20.959], [9.453, 0.499, 18.415], [1.444, 5.933, 17.297], [1.431, 4.253, 19.264], [8.418, 0.738, 22.971], [4.311, 9.486, 22.545], [6.974, 0.736, 21.445], [9.405, 7.699, 18.917], [0.101, 9.442, 18.897], [7.995, 7.669, 17.415], [9.237, 2.654, 17.068], [2.834, 2.486, 21.158], [2.838, 5.985, 21.156], [5.369, 2.364, 18.879], [5.607, 0.737, 22.918], [1.724, 0.735, 21.441], [2.757, 7.786, 17.612], [9.226, 7.296, 13.883], [8.086, 9.486, 21.163], [1.726, 7.736, 21.442], [0.569, 3.509, 14.686], [8.417, 7.733, 22.97], [0.358, 7.737, 22.915], [6.973, 4.236, 21.442], [9.392, 4.267, 18.977], [5.463, 5.838, 15.631], [0.023, 2.442, 18.741], [6.731, 6.006, 17.47], [6.509, 4.169, 15.678], [8.158, 0.835, 16.657], [5.904, 7.347, 13.268], [0.812, 8.567, 13.696], [6.532, 7.511, 15.356], [6.804, 2.361, 17.437], [0.006, 6.808, 15.374], [4.654, 3.963, 11.817], [7.077, 9.488, 17.31], [0.533, 1.58, 14.24], [5.62, 9.435, 15.484], [1.46, 5.903, 14.146], [0.752, 9.564, 15.596], [6.559, 0.722, 15.411], [6.472, 5.798, 12.312], [2.928, 7.715, 13.778], [1.94, 0.67, 15.34], [4.086, 6.1, 17.136], [5.649, 2.406, 15.742]]}, "structure_after_r2SCAN": {"cell_angstrom": [10.5, 10.5, 28.0], "elements": "Si O Si O O Si Si O Si O O O O Si O Si O O O O Si O Si O O Si Si Si O O O O Si O O Si O O O Si O O O Si O Si O O O O O O O Si Si O O O O O O O Si Si Si O Si O O Si O O O Hf O O O Hf Hf O Hf O O O O O O O O O O Hf O O O Hf O O O Hf O O O O O Hf O O O Hf O Hf O Hf Hf O Hf O O O O O Hf Hf O Hf Hf O O O Hf O Hf Hf O O Hf O O O Hf O Hf Hf O O Zr Mg O O O Zr O O Zr Mg O Mg O O Zr O O Mg", "tags": "00001100011011111111101000011110101011010100110101001100111000000000110012211121221212212221111111212211222122122122121112221111221221122122211111111111111111111111", "positions_angstrom": [[4.75, 7.036, 8.376], [2.42, 5.132, 5.63], [0.911, 1.338, 5.895], [9.968, 1.146, 5.126], [8.099, 0.76, 11.756], [7.201, 5.555, 9.011], [4.015, 5.354, 6.008], [6.361, 6.863, 8.586], [9.177, 10.267, 5.559], [10.042, 7.466, 9.231], [5.455, 0.997, 11.573], [8.077, 5.046, 7.728], [9.194, 0.036, 15.065], [4.134, 0.692, 10.671], [6.14, 4.582, 9.76], [9.963, 7.98, 12.561], [2.617, 4.335, 10.169], [0.099, 4.869, 9.678], [4.519, 0.739, 9.098], [1.86, 8.857, 9.404], [1.607, 4.845, 9.042], [4.184, 5.686, 7.616], [3.007, 8.38, 10.469], [8.884, 2.545, 7.84], [4.571, 6.675, 5.219], [6.017, 2.934, 5.982], [1.333, 4.062, 6.223], [6.896, 1.599, 11.123], [2.431, 7.434, 11.616], [10.269, 6.647, 11.68], [3.612, 9.736, 11.084], [9.097, 10.41, 7.199], [1.576, 4.011, 14.047], [2.568, 8.235, 5.239], [3.013, 1.811, 10.953], [8.727, 3.839, 6.867], [9.366, 9.094, 11.531], [6.991, 1.367, 9.508], [7.56, 3.459, 5.778], [9.801, 6.193, 10.209], [10.188, 4.301, 6.23], [7.068, 3.114, 11.65], [1.618, 2.688, 5.389], [0.97, 7.788, 8.591], [1.84, 6.4, 8.642], [9.518, 0.199, 11.209], [4.386, 8.223, 7.315], [0.12, 0.833, 12.212], [6.209, 0.022, 7.234], [9.761, 0.641, 9.646], [0.701, 8.116, 7.057], [10.209, 9.089, 5.038], [3.589, 8.865, 16.853], [3.097, 3.376, 11.356], [6.171, 10.5, 5.604], [0.667, 1.459, 7.494], [8.239, 5.906, 10.194], [2.135, 3.5, 12.641], [4.182, 7.49, 9.798], [5.818, 1.536, 5.143], [7.659, 10.104, 5.029], [1.819, 3.884, 7.745], [4.148, 8.184, 5.693], [5.887, 1.155, 8.344], [1.2, 8.951, 5.753], [4.926, 4.071, 5.59], [9.696, 1.158, 8.085], [5.078, 9.391, 5.103], [3.825, 5.898, 13.806], [6.058, 4.391, 11.4], [1.77, 10.483, 5.764], [5.759, 2.565, 7.553], [3.543, 7.239, 18.89], [3.619, 1.914, 22.273], [-0.382, 8.918, 20.685], [6.042, 3.622, 19.006], [1.337, 7.405, 15.472], [4.854, 8.99, 18.571], [6.284, 7.164, 21.17], [4.097, 8.482, 13.781], [3.621, 5.413, 22.272], [2.475, 0.165, 22.695], [9.244, 7.924, 16.494], [4.918, 7.162, 22.642], [2.7, 3.839, 15.231], [-0.38, 5.416, 20.684], [4.869, 8.917, 20.686], [8.596, 5.334, 16.607], [-0.334, 3.664, 22.639], [7.394, 1.914, 20.881], [7.397, 5.414, 20.879], [2.119, 3.642, 17.237], [6.06, 7.197, 18.961], [5.976, 0.152, 19.115], [3.533, 3.697, 18.645], [4.647, 5.489, 18.667], [3.5, 1.838, 16.847], [0.749, 0.29, 19.034], [7.725, 3.664, 22.692], [-0.598, 5.332, 18.579], [4.866, 1.915, 20.686], [2.477, 7.165, 22.694], [0.899, 1.99, 17.138], [0.786, 7.1, 18.983], [-0.385, 1.913, 20.682], [8.87, 1.913, 22.269], [2.474, 3.665, 22.697], [0.954, 9.032, 17.316], [4.916, 3.663, 22.642], [8.873, 8.913, 22.273], [3.503, 0.129, 18.758], [8.87, 5.413, 22.27], [-0.332, 0.165, 22.642], [7.23, 3.591, 17.248], [1.034, 3.664, 21.169], [2.147, 8.915, 20.882], [2.084, 0.268, 17.299], [4.869, 5.414, 20.685], [8.832, -0.035, 18.16], [0.778, 5.362, 17.004], [0.776, 3.71, 18.996], [7.727, 0.166, 22.697], [3.621, 8.914, 22.271], [6.284, 0.164, 21.171], [8.682, 7.064, 18.766], [-0.624, 8.783, 18.56], [7.307, 7.099, 17.167], [8.623, 2.129, 16.75], [2.144, 1.915, 20.884], [2.148, 5.413, 20.882], [4.745, 1.818, 18.61], [4.917, 0.166, 22.644], [1.033, 0.164, 21.167], [2.148, 7.291, 17.396], [9.167, 7.335, 13.862], [7.396, 8.915, 20.888], [1.035, 7.164, 21.168], [0.321, 3.061, 14.484], [7.726, 7.162, 22.696], [-0.332, 7.166, 22.64], [6.283, 3.664, 21.168], [8.723, 3.685, 18.718], [4.797, 5.272, 15.373], [-0.623, 1.874, 18.477], [6.079, 5.403, 17.222], [5.875, 3.623, 15.386], [7.6, 0.311, 16.377], [5.432, 7.047, 13.192], [0.703, 8.696, 13.334], [5.971, 6.978, 15.237], [6.184, 1.808, 17.174], [-0.463, 6.215, 15.309], [4.588, 3.777, 11.749], [6.469, 8.96, 17.072], [0.147, 1.11, 14.166], [5.093, 8.951, 15.388], [0.947, 5.498, 13.957], [0.148, 9.051, 15.37], [6.019, 0.21, 15.15], [6.331, 5.667, 12.29], [2.456, 7.449, 13.584], [1.499, 0.15, 15.245], [3.456, 5.644, 16.909], [5.022, 1.86, 15.479]]}, "run_times": ["melt and quench of 2 cells with the learned potential PET-MAD, 64 runs (164 atoms): 2,145 to 4,724 s each on 4 vCPUs (AMD EPYC, Intel Xeon).", "r²SCAN relaxation, 127 runs (164 atoms): 98 to 1,416 s each on 16 vCPUs (AMD EPYC, Intel Xeon).", "HSE06 single point, 4 runs (164 atoms): 370 to 740 s each on 16 vCPUs (AMD EPYC, Intel Xeon)."]}